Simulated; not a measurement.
{"formula": "Ti6IrCu", "space_group": "I4/mmm", "property": "electric field gradients and quadrupole couplings", "method": {"name": "r²SCAN", "program": "dft", "known_error": "These runs use's own PAW data, which differ from the ground state's."}, "notes": ["The gradients are for atoms at rest. Vzz is the tensor's principal value of largest size. A coupling is the size of eQVzz/h, for the isotope's tabulated quadrupole moment Q (Stone, IAEA, INDC(NDS)-0833, 2021). A site's number counts its element's sites in the structure's order.", "Spin–orbit coupling is left out, which can move the gradients at and beside Ir. In our tests it moved some heavy elements' by next to nothing, and Bi's in Bi₂Se₃ by over half."], "caution": "Some of these results are doubtful; see the notes after them.", "structure": {"cell": {"a": 4.283, "c": 13.735}, "sites": [["Ti", "4e", 0, 0, 0.2497], ["Ti", "8g", 0, 0.5, 0.1154], ["Ir", "2a", 0, 0, 0], ["Cu", "2b", 0, 0, 0.5]], "relaxed_in": "r²SCAN", "starting_structure": "a calculated one from the Alexandria database"}, "values": {"sites": {"Ti1": {"Vzz_1e21_V_per_m2": 2.23, "asymmetry": 0.0, "isotope": "49Ti", "quadrupole_coupling_size_MHz": 13.3, "highest_NQR_line_MHz": 2.86}, "Ti2": {"Vzz_1e21_V_per_m2": -1.09, "asymmetry": 0.21, "isotope": "49Ti", "quadrupole_coupling_size_MHz": 6.53, "highest_NQR_line_MHz": 1.39}, "Ir": {"Vzz_1e21_V_per_m2": -15.9, "asymmetry": 0.0, "Vzz_axis": "along c", "isotope": "191Ir", "quadrupole_coupling_size_MHz": 315, "highest_NQR_line_MHz": 157}, "Cu": {"Vzz_1e21_V_per_m2": -3.73, "asymmetry": 0.0, "isotope": "63Cu", "quadrupole_coupling_size_MHz": 19.8, "highest_NQR_line_MHz": 9.92}}}, "ground_state": {"method": "r²SCAN", "program": "dft", "energy_above_hull_meV_per_atom": 44, "magnetic_order": "none"}, "notes_on_the_results": {"notes": ["By Löwdin's projections in the DFT code, Ir's d orbitals hold 8.06 electrons, and dxy + dx²−y² − (dxz + dyz)/2 − dz² is +0.05, with z along the axis of Vzz. These counts move charge from anions to cations, so they compare only between sites with like neighbours, and to about 0.03 electron. A positive imbalance makes Vzz more positive, but uneven p orbitals, which aren't counted, often outweigh it.", "The gradient at Ir is less sure than the known error says.", "At Ti1, Ti2 and Cu, a coarser mesh of k-points may change the gradient by up to a quarter, or by 0.04 × 10²¹ V/m² where it is small."]}, "run_times": {"this_property": ["r²SCAN single point with electric field gradients (8 atoms, 3,200 k-points): 96 s on 4 vCPUs (Intel Xeon).", "r²SCAN single point with electric field gradients on a coarser k-mesh as a check (8 atoms, 1,728 k-points): 30 s on 4 vCPUs (Intel Xeon).", "r²SCAN single point (8 atoms, 800 k-points): 16 s on 4 vCPUs (AMD EPYC).", "Together these used 9.5 vCPU-minutes."]}}